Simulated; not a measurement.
{"series": "Fluorite oxides with 1 Mn on cation sites and 1 anion vacancy, in a cell of 32 formula units, stress-free", "what_changes": "the host", "about": "These values are gathered from the members' own records, and the series may have further members that aren't given here. A pair of members is compared in the methods that have both. The methods disagree on it if two put it in opposite orders, each by more than any stated margin, and it's otherwise too close to tell if one is within that margin. Signs are counted likewise. A percentage is null where the mean size is within the margin. Agreement between methods doesn't show that they're right.", "quantities": [{"quantity": "the monoclinic (P2₁/c) phase's energy over the polar phase's, in meV per formula unit", "methods_and_checks": ["DFT, from structures that the learned potential PET-MAD proposed. Each semilocal functional has its own relaxations, and any other method is a single point on those of r²SCAN+rVV10. The nearest checks against measurements follow, for r²SCAN+rVV10. The tetragonal phase's energy over the monoclinic's at 0 K, against the heats of that change in hot HfO2 and ZrO2: 28% too high on 2 values (mark 30%); the change is 98% off. This missed our marks. Whether the dopants with which one lab found a high remanent polarisation (Y, La, Sr, Ba, Nd, Sm and Er) favour polar over monoclinic HfO2, at 6.25%, more than those with a low one (Al, Ga, In, Mg, Co and Ni): 42 of 42 pairs go the right way. This met our marks. The order within either group wasn't tested. Which way HfO2's phases move with more Y, Sr, Ba, Mg or Ce, against experiment: 5 of 6 go the right way. This met our marks. The wrong one is Mg's."], "members": [{"member": "Hf0.5Zr0.5O2", "r²SCAN+rVV10": -37.2, "r²SCAN": -53.6, "PBEsol": -53.8, "LDA": -41.6, "HSE06": -65.0}, {"member": "HfO2", "r²SCAN+rVV10": -44.1, "r²SCAN": -61.1, "PBEsol": -59.5, "LDA": -48.6, "HSE06": -69.7}, {"member": "ZrO2", "r²SCAN+rVV10": -30.2, "r²SCAN": -46.2, "PBEsol": -47.8, "LDA": -34.9, "HSE06": -59.5}], "agreement": {"margin": 2.0, "all methods": {"on_each_member's_sign": {"agree": 3, "disagree": 0}, "on_each_pair's_order": {"agree": 3, "disagree": 0}}, "r²SCAN against r²SCAN+rVV10": {"on_each_member's_sign": {"agree": 3, "disagree": 0}, "on_each_pair's_order": {"agree": 3, "disagree": 0}, "mean_difference": -16.5, "mean_absolute_difference_as_percent_of_the_mean_size": 44.3, "mean_absolute_difference_in_changes_between_members_as_percent_of_their_mean_size": 7.2}, "PBEsol against r²SCAN+rVV10": {"on_each_member's_sign": {"agree": 3, "disagree": 0}, "on_each_pair's_order": {"agree": 3, "disagree": 0}, "mean_difference": -16.5, "mean_absolute_difference_as_percent_of_the_mean_size": 44.5, "mean_absolute_difference_in_changes_between_members_as_percent_of_their_mean_size": 15.8}, "LDA against r²SCAN+rVV10": {"on_each_member's_sign": {"agree": 3, "disagree": 0}, "on_each_pair's_order": {"agree": 3, "disagree": 0}, "mean_difference": -4.53, "mean_absolute_difference_as_percent_of_the_mean_size": 12.2, "mean_absolute_difference_in_changes_between_members_as_percent_of_their_mean_size": 2.2}, "HSE06 against r²SCAN+rVV10": {"on_each_member's_sign": {"agree": 3, "disagree": 0}, "on_each_pair's_order": {"agree": 3, "disagree": 0}, "mean_difference": -27.6, "mean_absolute_difference_as_percent_of_the_mean_size": 74.2, "mean_absolute_difference_in_changes_between_members_as_percent_of_their_mean_size": 26.6}}}, {"quantity": "the tetragonal (P4₂/nmc) phase's energy over the polar phase's, in meV per formula unit", "methods_and_checks": ["DFT, from structures that the learned potential PET-MAD proposed. Each semilocal functional has its own relaxations, and any other method is a single point on those of r²SCAN+rVV10. The nearest checks against measurements follow, for r²SCAN+rVV10. The tetragonal phase's energy over the monoclinic's at 0 K, against the heats of that change in hot HfO2 and ZrO2: 28% too high on 2 values (mark 30%); the change is 98% off. This missed our marks. Whether the dopants with which one lab found a high remanent polarisation (Y, La, Sr, Ba, Nd, Sm and Er) favour polar over monoclinic HfO2, at 6.25%, more than those with a low one (Al, Ga, In, Mg, Co and Ni): 42 of 42 pairs go the right way. This met our marks. The order within either group wasn't tested. Which way HfO2's phases move with more Y, Sr, Ba, Mg or Ce, against experiment: 5 of 6 go the right way. This met our marks. The wrong one is Mg's."], "members": [{"member": "Hf0.5Zr0.5O2", "r²SCAN+rVV10": 39.6, "r²SCAN": 42.8, "PBEsol": 37.8, "LDA": 25.7, "HSE06": 40.1}, {"member": "HfO2", "note": "Its own record lists a doubt. Of the Hf and Zr that could have eight bonds in the tetragonal cell, fewer keep them in r²SCAN (33%) than in r²SCAN+rVV10 (81%). So that cell has distorted there, and part of the difference between the functionals is one of structure.", "r²SCAN+rVV10": 62.8, "PBEsol": 57.0, "LDA": 52.0, "HSE06": 57.7}, {"member": "ZrO2", "r²SCAN+rVV10": 17.4, "r²SCAN": 22.1, "PBEsol": 17.6, "LDA": 0.9, "HSE06": 22.3}]}, {"quantity": "the polar phase's gap, in eV", "methods_and_checks": ["DFT, from structures that the learned potential PET-MAD proposed. Each semilocal functional has its own relaxations, and any other method is a single point on those of r²SCAN+rVV10. The gap counts a defect's level. The nearest checks against measurements follow. The HSE06 gap, against a film of Hf0.5Zr0.5O2: 6% too high on 1 value (mark 10%). This met our marks."], "members": [{"member": "Hf0.5Zr0.5O2", "r²SCAN+rVV10": 2.12, "r²SCAN": 2.22, "PBEsol": 1.47, "LDA": 1.14, "HSE06": 3.62}, {"member": "HfO2", "r²SCAN+rVV10": 2.15, "r²SCAN": 2.26, "PBEsol": 1.5, "LDA": 1.14, "HSE06": 3.68}, {"member": "ZrO2", "r²SCAN+rVV10": 2.06, "r²SCAN": 2.14, "PBEsol": 1.41, "LDA": 1.09, "HSE06": 3.55}], "agreement": {"margin": 0.03, "all methods": {"on_each_member's_sign": {"agree": 3, "disagree": 0}, "on_each_pair's_order": {"agree": 2, "disagree": 0, "too_close_to_tell": 1}}, "r²SCAN against r²SCAN+rVV10": {"on_each_member's_sign": {"agree": 3, "disagree": 0}, "on_each_pair's_order": {"agree": 2, "disagree": 0, "too_close_to_tell": 1}, "mean_difference": 0.0967, "mean_absolute_difference_as_percent_of_the_mean_size": 4.6, "mean_absolute_difference_in_changes_between_members_as_percent_of_their_mean_size": 33.3}, "PBEsol against r²SCAN+rVV10": {"on_each_member's_sign": {"agree": 3, "disagree": 0}, "on_each_pair's_order": {"agree": 2, "disagree": 0, "too_close_to_tell": 1}, "mean_difference": -0.65, "mean_absolute_difference_as_percent_of_the_mean_size": 30.8, "mean_absolute_difference_in_changes_between_members_as_percent_of_their_mean_size": 0.0}, "LDA against r²SCAN+rVV10": {"on_each_member's_sign": {"agree": 3, "disagree": 0}, "on_each_pair's_order": {"agree": 2, "disagree": 0, "too_close_to_tell": 1}, "mean_difference": -0.987, "mean_absolute_difference_as_percent_of_the_mean_size": 46.8, "mean_absolute_difference_in_changes_between_members_as_percent_of_their_mean_size": 44.4}, "HSE06 against r²SCAN+rVV10": {"on_each_member's_sign": {"agree": 3, "disagree": 0}, "on_each_pair's_order": {"agree": 2, "disagree": 0, "too_close_to_tell": 1}, "mean_difference": 1.51, "mean_absolute_difference_as_percent_of_the_mean_size": 71.4, "mean_absolute_difference_in_changes_between_members_as_percent_of_their_mean_size": 44.4}}}, {"quantity": "the barrier to uniform reversal by the tetragonal structure, in meV per formula unit", "methods_and_checks": ["DFT, from structures that the learned potential PET-MAD proposed. Each semilocal functional has its own relaxations, and any other method is a single point on those of r²SCAN+rVV10. A barrier is its top over the starting state, so it leaves out the larger climb from any lower structure on the way. Barriers have no measured values. The nearest checks against measurements follow, for r²SCAN+rVV10. The steepest slope of a uniform reversal's energy against its polarisation, on the route where it's least, against the coercive fields along c of (111) HfO2 films with Ce, Y or Zr: 7.7 times as large on 5 values (mark 50%). This missed our marks. Films switch by nuclei and moving walls."], "members": [{"member": "Hf0.5Zr0.5O2", "r²SCAN+rVV10": 50.2, "r²SCAN": 50.2, "PBEsol": 48.2, "LDA": 44.8, "HSE06": 47.0}, {"member": "HfO2", "r²SCAN+rVV10": 69.0, "r²SCAN": 71.8, "PBEsol": 66.5, "LDA": 62.7, "HSE06": 62.8}, {"member": "ZrO2", "r²SCAN+rVV10": 32.3, "r²SCAN": 32.0, "PBEsol": 32.1, "LDA": 28.3, "HSE06": 31.2}], "agreement": {"margin": 2.0, "all methods": {"on_each_member's_sign": {"agree": 3, "disagree": 0}, "on_each_pair's_order": {"agree": 3, "disagree": 0}}, "r²SCAN against r²SCAN+rVV10": {"on_each_member's_sign": {"agree": 3, "disagree": 0}, "on_each_pair's_order": {"agree": 3, "disagree": 0}, "mean_difference": 0.833, "mean_absolute_difference_as_percent_of_the_mean_size": 2.0, "mean_absolute_difference_in_changes_between_members_as_percent_of_their_mean_size": 8.4}, "PBEsol against r²SCAN+rVV10": {"on_each_member's_sign": {"agree": 3, "disagree": 0}, "on_each_pair's_order": {"agree": 3, "disagree": 0}, "mean_difference": -1.57, "mean_absolute_difference_as_percent_of_the_mean_size": 3.1, "mean_absolute_difference_in_changes_between_members_as_percent_of_their_mean_size": 6.3}, "LDA against r²SCAN+rVV10": {"on_each_member's_sign": {"agree": 3, "disagree": 0}, "on_each_pair's_order": {"agree": 3, "disagree": 0}, "mean_difference": -5.23, "mean_absolute_difference_as_percent_of_the_mean_size": 10.4, "mean_absolute_difference_in_changes_between_members_as_percent_of_their_mean_size": 6.3}, "HSE06 against r²SCAN+rVV10": {"on_each_member's_sign": {"agree": 3, "disagree": 0}, "on_each_pair's_order": {"agree": 3, "disagree": 0}, "mean_difference": -3.5, "mean_absolute_difference_as_percent_of_the_mean_size": 6.9, "mean_absolute_difference_in_changes_between_members_as_percent_of_their_mean_size": 13.9}}}, {"quantity": "the barrier to uniform reversal across the cation planes, in meV per formula unit", "methods_and_checks": ["DFT, from structures that the learned potential PET-MAD proposed. Each semilocal functional has its own relaxations, and any other method is a single point on those of r²SCAN+rVV10. A barrier is its top over the starting state, so it leaves out the larger climb from any lower structure on the way. Barriers have no measured values. The nearest checks against measurements follow, for r²SCAN+rVV10. The steepest slope of a uniform reversal's energy against its polarisation, on the route where it's least, against the coercive fields along c of (111) HfO2 films with Ce, Y or Zr: 7.7 times as large on 5 values (mark 50%). This missed our marks. Films switch by nuclei and moving walls."], "members": [{"member": "Hf0.5Zr0.5O2", "r²SCAN+rVV10": 144.5, "r²SCAN": 156.3, "PBEsol": 145.9, "LDA": 143.2, "HSE06": 174.3}, {"member": "HfO2", "r²SCAN+rVV10": 161.0, "r²SCAN": 173.1, "PBEsol": 161.4, "LDA": 158.3, "HSE06": 190.4}, {"member": "ZrO2", "r²SCAN+rVV10": 125.8, "r²SCAN": 137.3, "PBEsol": 129.0, "LDA": 126.0, "HSE06": 157.7}], "agreement": {"margin": 2.0, "all methods": {"on_each_member's_sign": {"agree": 3, "disagree": 0}, "on_each_pair's_order": {"agree": 3, "disagree": 0}}, "r²SCAN against r²SCAN+rVV10": {"on_each_member's_sign": {"agree": 3, "disagree": 0}, "on_each_pair's_order": {"agree": 3, "disagree": 0}, "mean_difference": 11.8, "mean_absolute_difference_as_percent_of_the_mean_size": 8.2, "mean_absolute_difference_in_changes_between_members_as_percent_of_their_mean_size": 1.7}, "PBEsol against r²SCAN+rVV10": {"on_each_member's_sign": {"agree": 3, "disagree": 0}, "on_each_pair's_order": {"agree": 3, "disagree": 0}, "mean_difference": 1.67, "mean_absolute_difference_as_percent_of_the_mean_size": 1.2, "mean_absolute_difference_in_changes_between_members_as_percent_of_their_mean_size": 8.0}, "LDA against r²SCAN+rVV10": {"on_each_member's_sign": {"agree": 3, "disagree": 0}, "on_each_pair's_order": {"agree": 3, "disagree": 0}, "mean_difference": -1.27, "mean_absolute_difference_as_percent_of_the_mean_size": 1.0, "mean_absolute_difference_in_changes_between_members_as_percent_of_their_mean_size": 8.2}, "HSE06 against r²SCAN+rVV10": {"on_each_member's_sign": {"agree": 3, "disagree": 0}, "on_each_pair's_order": {"agree": 3, "disagree": 0}, "mean_difference": 30.4, "mean_absolute_difference_as_percent_of_the_mean_size": 21.1, "mean_absolute_difference_in_changes_between_members_as_percent_of_their_mean_size": 7.1}}}, {"quantity": "the barrier on the lowest free path found, in meV per formula unit", "methods_and_checks": ["DFT, from structures that the learned potential PET-MAD proposed. Each semilocal functional has its own relaxations, and any other method is a single point on those of r²SCAN+rVV10. A barrier is its top over the starting state, so it leaves out the larger climb from any lower structure on the way. On a free path the rows of atoms needn't reverse in step, so its barrier depends on the cell's size. The main method is r²SCAN+rVV10. The other methods have only the saddle that is highest in the main one. Barriers have no measured values. The nearest checks against measurements follow, for r²SCAN+rVV10. The steepest slope of a uniform reversal's energy against its polarisation, on the route where it's least, against the coercive fields along c of (111) HfO2 films with Ce, Y or Zr: 7.7 times as large on 5 values (mark 50%). This missed our marks. Films switch by nuclei and moving walls."], "members": [{"member": "Hf0.5Zr0.5O2", "r²SCAN+rVV10": 47.0, "r²SCAN": 47.5, "PBEsol": 45.3, "LDA": 40.7, "HSE06": 44.8}, {"member": "HfO2", "r²SCAN+rVV10": 55.0, "r²SCAN": 59.2, "PBEsol": 54.0, "LDA": 53.6, "HSE06": 64.5}, {"member": "ZrO2", "r²SCAN+rVV10": 29.8, "r²SCAN": 30.2, "PBEsol": 29.8, "LDA": 24.9, "HSE06": 29.4}], "agreement": {"margin": 2.0, "all methods": {"on_each_member's_sign": {"agree": 3, "disagree": 0}, "on_each_pair's_order": {"agree": 3, "disagree": 0}}, "r²SCAN against r²SCAN+rVV10": {"on_each_member's_sign": {"agree": 3, "disagree": 0}, "on_each_pair's_order": {"agree": 3, "disagree": 0}, "mean_difference": 1.7, "mean_absolute_difference_as_percent_of_the_mean_size": 3.9, "mean_absolute_difference_in_changes_between_members_as_percent_of_their_mean_size": 15.1}, "PBEsol against r²SCAN+rVV10": {"on_each_member's_sign": {"agree": 3, "disagree": 0}, "on_each_pair's_order": {"agree": 3, "disagree": 0}, "mean_difference": -0.9, "mean_absolute_difference_as_percent_of_the_mean_size": 2.0, "mean_absolute_difference_in_changes_between_members_as_percent_of_their_mean_size": 6.7}, "LDA against r²SCAN+rVV10": {"on_each_member's_sign": {"agree": 3, "disagree": 0}, "on_each_pair's_order": {"agree": 3, "disagree": 0}, "mean_difference": -4.2, "mean_absolute_difference_as_percent_of_the_mean_size": 9.6, "mean_absolute_difference_in_changes_between_members_as_percent_of_their_mean_size": 19.4}, "HSE06 against r²SCAN+rVV10": {"on_each_member's_sign": {"agree": 3, "disagree": 0}, "on_each_pair's_order": {"agree": 3, "disagree": 0}, "mean_difference": 2.3, "mean_absolute_difference_as_percent_of_the_mean_size": 9.2, "mean_absolute_difference_in_changes_between_members_as_percent_of_their_mean_size": 46.4}}}, {"quantity": "the polarisation that reverses by the tetragonal structure, in μC/cm²", "methods_and_checks": ["DFT, from structures that the learned potential PET-MAD proposed. Each semilocal functional has its own relaxations, and any other method is a single point on those of r²SCAN+rVV10. The nearest checks against measurements follow, for r²SCAN+rVV10. The polarisation by the tetragonal route, against spontaneous ones inferred from Y-doped HfO2 films: 12% off on 3 values (mark 20%). This met our marks. That polarisation, against √3 times the remanent one of (111) HfO2 films with Ce, Y or Zr: 2.1 times as large on 5 values (mark 20%); the changes are 46% off; 2 of 2 go the right way. This missed our marks. A remanent value counts only the part of a film that is polar and switches."], "members": [{"member": "Hf0.5Zr0.5O2", "r²SCAN+rVV10": 49.8, "r²SCAN": 48.0, "PBEsol": 50.4, "LDA": 52.4}, {"member": "HfO2", "r²SCAN+rVV10": 50.3, "r²SCAN": 48.5, "PBEsol": 50.6, "LDA": 52.9}, {"member": "ZrO2", "r²SCAN+rVV10": 49.5, "r²SCAN": 47.5, "PBEsol": 50.2, "LDA": 51.9}], "agreement": {"margin": 0.3, "all methods": {"on_each_member's_sign": {"agree": 3, "disagree": 0}, "on_each_pair's_order": {"agree": 1, "disagree": 0, "too_close_to_tell": 2}}, "r²SCAN against r²SCAN+rVV10": {"on_each_member's_sign": {"agree": 3, "disagree": 0}, "on_each_pair's_order": {"agree": 2, "disagree": 0, "too_close_to_tell": 1}, "mean_difference": -1.87, "mean_absolute_difference_as_percent_of_the_mean_size": 3.7, "mean_absolute_difference_in_changes_between_members_as_percent_of_their_mean_size": 25.0}, "PBEsol against r²SCAN+rVV10": {"on_each_member's_sign": {"agree": 3, "disagree": 0}, "on_each_pair's_order": {"agree": 1, "disagree": 0, "too_close_to_tell": 2}, "mean_difference": 0.533, "mean_absolute_difference_as_percent_of_the_mean_size": 1.1, "mean_absolute_difference_in_changes_between_members_as_percent_of_their_mean_size": 50.0}, "LDA against r²SCAN+rVV10": {"on_each_member's_sign": {"agree": 3, "disagree": 0}, "on_each_pair's_order": {"agree": 2, "disagree": 0, "too_close_to_tell": 1}, "mean_difference": 2.53, "mean_absolute_difference_as_percent_of_the_mean_size": 5.1, "mean_absolute_difference_in_changes_between_members_as_percent_of_their_mean_size": 25.0}}}, {"quantity": "the polarisation that reverses across the cation planes, in μC/cm²", "methods_and_checks": ["DFT, from structures that the learned potential PET-MAD proposed. Each semilocal functional has its own relaxations, and any other method is a single point on those of r²SCAN+rVV10. The nearest checks against measurements follow, for r²SCAN+rVV10. The polarisation by the tetragonal route, against spontaneous ones inferred from Y-doped HfO2 films: 12% off on 3 values (mark 20%). This met our marks. That polarisation, against √3 times the remanent one of (111) HfO2 films with Ce, Y or Zr: 2.1 times as large on 5 values (mark 20%); the changes are 46% off; 2 of 2 go the right way. This missed our marks. A remanent value counts only the part of a film that is polar and switches."], "members": [{"member": "Hf0.5Zr0.5O2", "r²SCAN+rVV10": 65.8, "r²SCAN": 67.2, "PBEsol": 65.9, "LDA": 65.8}, {"member": "HfO2", "r²SCAN+rVV10": 66.5, "r²SCAN": 67.7, "PBEsol": 66.5, "LDA": 66.2}, {"member": "ZrO2", "r²SCAN+rVV10": 65.2, "r²SCAN": 66.6, "PBEsol": 65.3, "LDA": 65.3}], "agreement": {"margin": 0.3, "all methods": {"on_each_member's_sign": {"agree": 3, "disagree": 0}, "on_each_pair's_order": {"agree": 3, "disagree": 0}}, "r²SCAN against r²SCAN+rVV10": {"on_each_member's_sign": {"agree": 3, "disagree": 0}, "on_each_pair's_order": {"agree": 3, "disagree": 0}, "mean_difference": 1.33, "mean_absolute_difference_as_percent_of_the_mean_size": 2.0, "mean_absolute_difference_in_changes_between_members_as_percent_of_their_mean_size": 15.4}, "PBEsol against r²SCAN+rVV10": {"on_each_member's_sign": {"agree": 3, "disagree": 0}, "on_each_pair's_order": {"agree": 3, "disagree": 0}, "mean_difference": 0.0667, "mean_absolute_difference_as_percent_of_the_mean_size": 0.1, "mean_absolute_difference_in_changes_between_members_as_percent_of_their_mean_size": 7.7}, "LDA against r²SCAN+rVV10": {"on_each_member's_sign": {"agree": 3, "disagree": 0}, "on_each_pair's_order": {"agree": 3, "disagree": 0}, "mean_difference": -0.0667, "mean_absolute_difference_as_percent_of_the_mean_size": 0.2, "mean_absolute_difference_in_changes_between_members_as_percent_of_their_mean_size": 30.8}}}]}